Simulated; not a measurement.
{"material": "amorphous Al₀.₅Hf₀.₅O₁.₅N₀.₁₇ on Si", "family": "amorphous insulators on silicon, germanium and other cubic channels", "design": {"channel": "Si", "host": "Hf", "guest": "Al", "share": 0.5, "nitrogen": 0.1}, "what": "one cell of amorphous Al₀.₅Hf₀.₅O₁.₅N₀.₁₇", "formula": "Al21Hf21N7O63", "method": "Quenched from the melt with the learned potential PET-MAD, which also gave the vibrations, and relaxed with its cell in r²SCAN (our DFT code). The gap with vibrations is from one snapshot, so its difference from the gap at rest is noisy. A gap is at Γ. It passes over one filled level for every 20 anions, and up to as many empty ones that are spread over fewer than ten atoms. The optical permittivity is from r²SCAN in VASP.", "check_against_measurements": {"summary": "This method failed its check, against internal photoemission from one group on 12 channels and photoemission from seven groups on silicon. Between channels, a change in the insulator's conduction edge over the channel's valence edge was 0.68 eV off (root mean square), where 0.5 was allowed and predicting no change gives 0.70. A change of insulator was 0.69 eV off for electrons, against 0.64, and 0.87 for holes, against 0.92. Without silica, both were about twice as far off as predicting no change. Against internal photoemission, the conduction edges of insulators other than silica lay 0.5 eV too low on silicon, on average, and 0.5 eV too high on germanium. Barriers for holes were 0.7 eV too high on average, and Al₂O₃'s and HfO₂'s on silicon 0.9 to 2.3 eV too high. Nine of the alloy channels weren't compared, SiGe among them. The channel's gap, which the barrier for electrons subtracts, is unchecked, as are the density, the permittivity and the bonds.", "properties": {}}, "caveats": ["By our own rule, a cell is partly crystallised if its cations' strongest Bragg peak is over half a perfect crystal's. Glassy ones have 0.15 to 0.4 of it, and some lie between.", "The hybrid's gaps of these glasses can miss those of real films by about 2 eV either way. Silica's is 9.9 eV against a measured 8.9 (Afanas'ev and Stesmans, 2000)."], "quench_ps": 13.8, "partly_crystallised": false, "density_g_cm3": 6.661, "optical_permittivity_zz": 3.705, "gap_ev": {"r2scan": 4.168, "hse06": 5.129, "dielectric_dependent_pbe0": 6.046, "dielectric_dependent_pbe0_with_vibrations": 5.569}, "cations": {"Al": {"anions_around": 4.619, "median_bond_angstrom": 1.841}, "Hf": {"anions_around": 6.571, "median_bond_angstrom": 2.137}}, "largest_force_left_ev_angstrom": 0.027, "structure_from_learned_potential": {"lattice_angstrom": [[11.074, 0.0, 0.0], [0.0, 11.074, 0.0], [0.0, 0.0, 11.074]], "sites_fractional": [["N", 0.7477, 0.2708, 0.4928], ["O", 0.5832, 0.8363, 0.9628], ["Hf", 0.502, 0.4803, 0.8111], ["Hf", 0.4535, 0.1874, 0.7811], ["Al", 0.7423, 0.1379, 0.1006], ["O", 0.4948, 0.3199, 0.1755], ["O", 0.3893, 0.0831, 0.1598], ["Al", 0.2307, 0.12, 0.1296], ["Al", 0.4718, 0.8651, 0.3672], ["O", 0.4892, 0.7916, 0.7393], ["Al", 0.946, 0.0992, 0.7745], ["O", 0.2745, 0.2263, 0.8682], ["O", 0.1012, 0.7594, 0.9058], ["Al", 0.7306, 0.2825, 0.8644], ["Al", 0.0955, 0.0383, 0.3704], ["Al", 0.4841, 0.1732, 0.2624], ["Hf", 0.8848, 0.6175, 0.5939], ["O", 0.0702, 0.6009, 0.6841], ["Al", 0.5673, 0.3612, 0.0423], ["O", 0.5065, 0.2408, 0.5835], ["O", 0.3945, 0.8934, 0.5177], ["O", 0.5243, 0.5354, 0.6182], ["Hf", 0.4728, 0.9573, 0.047], ["Hf", 0.749, 0.9251, 0.9277], ["O", 0.8573, 0.5889, 0.7846], ["O", 0.9798, 0.1339, 0.416], ["O", 0.5629, 0.8814, 0.2273], ["Al", 0.711, 0.3941, 0.3889], ["O", 0.3882, 0.6072, 0.887], ["O", 0.8145, 0.9845, 0.1535], ["O", 0.095, 0.8778, 0.3824], ["O", 0.0397, 0.3574, 0.1518], ["O", 0.6181, 0.6481, 0.8286], ["O", 0.5812, 0.5068, 0.9917], ["Hf", 0.9273, 0.2641, 0.5346], ["Hf", 0.1603, 0.579, 0.5274], ["Hf", 0.9852, 0.0326, 0.0744], ["O", 0.3274, 0.5537, 0.4384], ["O", 0.9842, 0.3597, 0.3801], ["O", 0.275, 0.8924, 0.757], ["O", 0.3853, 0.5598, 0.1965], ["Al", 0.9164, 0.5061, 0.3351], ["O", 0.6895, 0.9965, 0.4802], ["O", 0.3289, 0.795, 0.3243], ["N", 0.096, 0.0979, 0.2212], ["O", 0.1086, 0.1606, 0.9949], ["Hf", 0.9797, 0.4428, 0.7851], ["Hf", 0.9775, 0.7678, 0.3052], ["O", 0.1784, 0.6618, 0.0937], ["O", 0.3644, 0.787, 0.0202], ["Hf", 0.423, 0.4068, 0.5237], ["O", 0.8859, 0.1982, 0.1516], ["O", 0.2035, 0.7539, 0.5642], ["O", 0.1556, 0.4171, 0.8224], ["O", 0.3026, 0.4498, 0.0268], ["Al", 0.4106, 0.9063, 0.6765], ["Al", 0.3952, 0.6447, 0.3295], ["N", 0.865, 0.0731, 0.9255], ["Al", 0.7299, 0.5545, 0.8906], ["O", 0.2217, 0.398, 0.5553], ["N", 0.717, 0.7198, 0.5768], ["Hf", 0.2008, 0.2928, 0.7024], ["O", 0.5651, 0.4582, 0.4086], ["O", 0.8808, 0.3317, 0.895], ["O", 0.0316, 0.84, 0.1313], ["O", 0.8532, 0.7916, 0.9703], ["O", 0.2557, 0.2779, 0.1532], ["O", 0.2116, 0.9713, 0.031], ["O", 0.8141, 0.5563, 0.0228], ["O", 0.9203, 0.4371, 0.6089], ["Al", 0.3565, 0.3989, 0.1693], ["Hf", 0.2161, 0.0475, 0.8558], ["Al", 0.6191, 0.6044, 0.4899], ["Hf", 0.1079, 0.8106, 0.7316], ["O", 0.9409, 0.615, 0.2067], ["O", 0.6834, 0.4226, 0.803], ["Al", 0.3218, 0.6096, 0.0431], ["Hf", 0.8766, 0.3938, 0.079], ["O", 0.022, 0.4907, 0.9765], ["Al", 0.6408, 0.7543, 0.7149], ["O", 0.4145, 0.0374, 0.891], ["Al", 0.4797, 0.7369, 0.8941], ["O", 0.2311, 0.0324, 0.4502], ["O", 0.5299, 0.7069, 0.3965], ["O", 0.9548, 0.7979, 0.6185], ["Al", 0.1891, 0.8111, 0.0389], ["Hf", 0.9747, 0.6685, 0.0263], ["O", 0.7782, 0.5374, 0.4433], ["Al", 0.0026, 0.2384, 0.2641], ["O", 0.4905, 0.0349, 0.3704], ["N", 0.0206, 0.2422, 0.7043], ["O", 0.4999, 0.3092, 0.9081], ["O", 0.7079, 0.2856, 0.0296], ["O", 0.8361, 0.8544, 0.3747], ["O", 0.6286, 0.0487, 0.0227], ["O", 0.3977, 0.2511, 0.3855], ["Hf", 0.8093, 0.8907, 0.5737], ["O", 0.5024, 0.0371, 0.6553], ["O", 0.7277, 0.887, 0.7475], ["O", 0.6491, 0.1428, 0.2404], ["Hf", 0.3901, 0.1052, 0.5048], ["Hf", 0.1566, 0.3476, 0.0002], ["Al", 0.2439, 0.8611, 0.4511], ["O", 0.8457, 0.0766, 0.6413], ["O", 0.3895, 0.3689, 0.7135], ["O", 0.6525, 0.1785, 0.7753], ["Hf", 0.6998, 0.9732, 0.2955], ["O", 0.2947, 0.1327, 0.6714], ["N", 0.0082, 0.6199, 0.4307], ["N", 0.0621, 0.9828, 0.7794], ["O", 0.7965, 0.4152, 0.2504], ["Hf", 0.6701, 0.143, 0.5945]]}, "structure_after_r2scan": {"lattice_angstrom": [[11.3, -0.018, 0.141], [-0.018, 10.913, -0.007], [0.141, -0.007, 10.96]], "sites_fractional": [["N", 0.7479, 0.2708, 0.4965], ["O", 0.5854, 0.834, 0.9666], ["Hf", 0.5111, 0.4767, 0.8074], ["Hf", 0.4514, 0.1886, 0.7836], ["Al", 0.7389, 0.1395, 0.0996], ["O", 0.4901, 0.3158, 0.1705], ["O", 0.3908, 0.0754, 0.1709], ["Al", 0.2373, 0.1082, 0.1421], ["Al", 0.4757, 0.8642, 0.3699], ["O", 0.4895, 0.7918, 0.7441], ["Al", 0.9454, 0.1027, 0.7752], ["O", 0.2699, 0.2278, 0.871], ["O", 0.108, 0.7553, 0.9076], ["Al", 0.7449, 0.2602, 0.8695], ["Al", 0.0971, 0.0359, 0.3682], ["Al", 0.4881, 0.173, 0.2644], ["Hf", 0.8833, 0.6195, 0.5951], ["O", 0.069, 0.604, 0.6848], ["Al", 0.5704, 0.3616, 0.0402], ["O", 0.5063, 0.2396, 0.5809], ["O", 0.3898, 0.8936, 0.5204], ["O", 0.5318, 0.5339, 0.6176], ["Hf", 0.4699, 0.958, 0.0443], ["Hf", 0.7433, 0.9287, 0.929], ["O", 0.8565, 0.5879, 0.783], ["O", 0.9824, 0.1295, 0.418], ["O", 0.5687, 0.8779, 0.23], ["Al", 0.7123, 0.3928, 0.3897], ["O", 0.3979, 0.5986, 0.8935], ["O", 0.8046, 0.9826, 0.1406], ["O", 0.1029, 0.8734, 0.3772], ["O", 0.0367, 0.3552, 0.1497], ["O", 0.6236, 0.6465, 0.8246], ["O", 0.59, 0.5093, 0.9926], ["Hf", 0.924, 0.2612, 0.5368], ["Hf", 0.158, 0.5771, 0.5252], ["Hf", 0.9787, 0.038, 0.0671], ["O", 0.33, 0.5563, 0.4417], ["O", 0.9801, 0.3565, 0.3788], ["O", 0.2679, 0.8915, 0.756], ["O", 0.3884, 0.5552, 0.1956], ["Al", 0.9169, 0.5055, 0.3365], ["O", 0.6897, 0.9953, 0.4815], ["O", 0.3373, 0.7951, 0.3221], ["N", 0.0907, 0.0938, 0.2149], ["O", 0.0885, 0.1593, 0.9774], ["Hf", 0.9814, 0.4427, 0.7839], ["Hf", 0.9817, 0.7685, 0.3035], ["O", 0.1824, 0.6678, 0.106], ["O", 0.3669, 0.7863, 0.0185], ["Hf", 0.4257, 0.4082, 0.5221], ["O", 0.8841, 0.1937, 0.1525], ["O", 0.2004, 0.7543, 0.5613], ["O", 0.1538, 0.4191, 0.821], ["O", 0.2892, 0.4524, 0.032], ["Al", 0.4067, 0.9036, 0.6816], ["Al", 0.4017, 0.6426, 0.3289], ["N", 0.8408, 0.0961, 0.9169], ["Al", 0.7294, 0.5488, 0.8918], ["O", 0.2215, 0.3962, 0.5527], ["N", 0.7197, 0.7237, 0.5742], ["Hf", 0.2007, 0.2937, 0.701], ["O", 0.5693, 0.4581, 0.4061], ["O", 0.8832, 0.3377, 0.8987], ["O", 0.03, 0.8442, 0.1273], ["O", 0.8632, 0.8075, 0.9613], ["O", 0.2541, 0.2678, 0.1464], ["O", 0.2202, 0.9747, 0.0337], ["O", 0.8156, 0.5643, 0.0212], ["O", 0.9254, 0.4379, 0.6065], ["Al", 0.353, 0.3924, 0.1645], ["Hf", 0.2107, 0.0487, 0.8559], ["Al", 0.6236, 0.6053, 0.4894], ["Hf", 0.1053, 0.8074, 0.731], ["O", 0.9401, 0.615, 0.2054], ["O", 0.6886, 0.4095, 0.8089], ["Al", 0.3209, 0.6112, 0.0483], ["Hf", 0.8771, 0.3996, 0.0792], ["O", 0.0222, 0.4964, 0.9771], ["Al", 0.6401, 0.7595, 0.7135], ["O", 0.4106, 0.0358, 0.8897], ["Al", 0.4864, 0.7306, 0.8989], ["O", 0.2338, 0.0344, 0.4407], ["O", 0.5311, 0.7062, 0.4001], ["O", 0.9537, 0.8018, 0.6195], ["Al", 0.1887, 0.8128, 0.041], ["Hf", 0.9723, 0.6742, 0.0234], ["O", 0.78, 0.5368, 0.446], ["Al", 0.9993, 0.2355, 0.2629], ["O", 0.4963, 0.0348, 0.3745], ["N", 0.0226, 0.2441, 0.7041], ["O", 0.4917, 0.3124, 0.9125], ["O", 0.7088, 0.2884, 0.0339], ["O", 0.8442, 0.8613, 0.3715], ["O", 0.6201, 0.0544, 0.0242], ["O", 0.3989, 0.2529, 0.3861], ["Hf", 0.8126, 0.8956, 0.5712], ["O", 0.4973, 0.0355, 0.6555], ["O", 0.7241, 0.8936, 0.7469], ["O", 0.6499, 0.1459, 0.2431], ["Hf", 0.3891, 0.1035, 0.5068], ["Hf", 0.1527, 0.3449, 0.9983], ["Al", 0.2472, 0.8608, 0.4467], ["O", 0.8464, 0.0831, 0.6409], ["O", 0.3894, 0.3712, 0.7121], ["O", 0.6426, 0.1769, 0.7786], ["Hf", 0.6995, 0.9725, 0.2951], ["O", 0.2917, 0.1302, 0.6731], ["N", 0.0098, 0.619, 0.4293], ["N", 0.0548, 0.9806, 0.7905], ["O", 0.7988, 0.4161, 0.2516], ["Hf", 0.6654, 0.1427, 0.5971]]}, "run_times": ["r²SCAN and HSE06 on the channel's crystal in our DFT code (8 atoms): 26 s on 16 vCPUs (Intel Xeon).", "melt, quench and vibrations of the glass with PET-MAD, 6 runs (112 atoms): 1,191 to 1,265 s each on 4 vCPUs (Intel Xeon).", "r²SCAN relaxation of the glass in our DFT code, 6 runs (112 atoms): 150 to 450 s each on 16 vCPUs (AMD EPYC).", "levels of the glass in our DFT code, once with HSE06 and twice with dielectric-dependent PBE0, 6 runs (112 atoms): 351 to 1,227 s each on 16 vCPUs (AMD EPYC, Intel Xeon).", "melt and quench of the insulator on the channel with PET-MAD, 10 runs (226 atoms): 551 to 1,450 s each on 16 vCPUs (AMD EPYC, Intel Xeon).", "r²SCAN relaxation of the stack in our DFT code, 10 runs (226 atoms): 124 to 373 s each on 16 vCPUs (AMD EPYC, Intel Xeon)."]}